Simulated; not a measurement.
{"step": "CH2CH2OH* → CH2CHOH* + H*", "face": "Rh(111)", "about": "Part of a network of reactions for the thermal atomic layer deposition of Rh on itself. The slab was cut from the crystal at rev-vdW-DF2's lattice (a = 3.811 Å), and is 6.6 Å thick, with its lowest 50% of atoms held. In rev-vdW-DF2's tests of this slab with Cl, CO and an adatom, a finer k-mesh than the energies' moved an energy of adsorption by up to 0.01 eV (0.6%), a wider cell (where the site was the same) by 0.04 eV (2.1%), and more held layers by 0.06 eV (3.0%), where the percentages are of those energies' mean size. The clean slab has no moment in rev-vdW-DF2, but r²SCAN+rVV10 has a magnetic state that is 3 meV an atom lower, which isn't used.", "method": "Plane-wave PAW DFT in our DFT code. rev-vdW-DF2 made the structures and vibrations, from starts that learned potentials proposed, and r²SCAN+rVV10, optB88-vdW and RPBE are single points on those structures. optB88-vdW is close kin to rev-vdW-DF2, so their agreement shows little, and RPBE has no dispersion, so it binds large fragments too weakly. A star marks what is adsorbed. Each fragment is alone in its cell on a clean face, where a film that grows is crowded and rough. Energies are electronic, with no zero-point energy unless they say so. The slab is Rh64, with its lowest 32 atoms held, in a cell of 1.01 nm² by 22.5 Å, with a dipole correction. Its k-mesh is 2×2 shifted for structures and 3×3 shifted for energies, which are extrapolated from a Gaussian smearing of 0.2 eV. Each energy had a search for lower electronic states. rev-vdW-DF2's also tested for a magnet, and the other methods have spin only where it found one. Wavenumbers are with the slab held still, so by the reduced mass the stretch of a bond to one of its atoms is too low, by up to about half where that atom is much the lighter. Reactants and products are each at their lowest found, and apart, from runs that aren't among those timed here. Atoms count as bonded within 1.22 times the sum of their covalent radii plus 0.1 Å, and hollows of different stacking aren't told apart.", "search": "The learned potential PET-MAD began 18 scans and 40 guesses with the bonds half made, and refined the lowest, which it also tried at 24 other places. Another learned potential climbed from 32 copies of the lowest tops. DFT tried 4 of the lowest paths, and a lower one may exist. Moves between sites and conformers are taken to be faster than the step. One calculator jumped between all these structures, which is the likely cause of any warning on its trajectory's energy.", "known_errors": ["Against 15 barriers of small molecules on Ru, Rh, Ir and NiAl, derived from measurements (three are those of functionals that match molecular beams, one of them RPBE), the mean absolute error was 0.41 eV (46% of the mean size) in rev-vdW-DF2, 0.50 (55%) in r²SCAN+rVV10, 0.35 (39%) in optB88-vdW and 0.16 (18%) in RPBE. On average rev-vdW-DF2 put the 7 from the gas 0.56 eV (77%) too low, the 5 splittings on the surface 0.29 eV (31%) too low and the 3 recombinations 0.28 eV (22%) too high. In rev-vdW-DF2, 29 differences between them of over 0.2 eV (0.87 on average) were 58% off, and 86% had the right sign. So rev-vdW-DF2 missed our pass mark (0.2 eV and 25%, with differences under 50% off and 85% right in sign). RPBE met it. Trends between faces are barely tested. No measured case had a halogen, a precursor or a large ligand, or was on Mo or a silicide.", "A random 162 steps were searched again on PET-MAD alone, about three times as hard and from another seed. In rev-vdW-DF2 its top was over 0.1 eV lower (about 14% of a typical barrier) in 24, and that much higher in 11. Only 10 of the lower ones were converged saddles that lead to the products, and those were at most 0.5 eV lower.", "As a test of the program alone, VASP made r²SCAN+rVV10 single points on the same structures for 1099 steps of smaller fragments without spin. Its barriers differed from our DFT code's by a mean 0.004 eV (0.6% of their mean size), and by at most 0.03."], "outcome": "The top is a saddle that was converged on DFT's forces, with a negative curvature along its mode. DFT relaxations from its two sides gave the structures before and after it. Those could stop at 0.05 eV/Å, so either may be a shelf and no true minimum.", "top_above_the_reactants_eV": {"rev-vdW-DF2": 0.54, "r²SCAN+rVV10": 0.52, "optB88-vdW": 0.65, "RPBE": 0.7, "range": "0.18 eV, 30% of their mean size (0.13 eV without RPBE)"}, "reaction_energy_eV": {"rev-vdW-DF2": -0.3, "r²SCAN+rVV10": -0.35, "optB88-vdW": -0.19, "RPBE": -0.11, "range": "0.24 eV, 101% of their mean size (0.16 eV without RPBE)", "signs": "agree"}, "rates": {"about": "By transition-state theory, at kT/h over the highest in free energy of the top and the two sides, with no tunnelling, diffusion or count of equivalent paths. Where two fragments meet, a constant is per site, and is to be multiplied by both coverages. The adsorbate's atoms vibrate harmonically on a rigid slab, with imaginary modes and those under 50 cm⁻¹ raised to that, which understates the entropy of what is loosely bound.", "°C": [200, 300, 400], "forward": {"rev-vdW-DF2_zero_point_change_to_the_top_eV": -0.16, "rev-vdW-DF2_prefactor_over_the_top_at_300_°C_per_s": "4.5e+12", "log10_rate_constant_per_s": {"rev-vdW-DF2": [8.6, 9.4, 9.9], "r²SCAN+rVV10": [8.8, 9.5, 10.0], "optB88-vdW": [7.4, 8.4, 9.1], "RPBE": [6.9, 8.0, 8.7], "range": [1.9, 1.5, 1.3], "range_without_RPBE": [1.4, 1.1, 0.9]}}, "backward": {"rev-vdW-DF2_zero_point_change_to_the_top_eV": 0.0, "rev-vdW-DF2_prefactor_over_the_top_at_300_°C_per_s": "1.3e+13", "log10_rate_constant_per_s": {"rev-vdW-DF2": [4.1, 5.8, 6.9], "r²SCAN+rVV10": [3.8, 5.4, 6.6], "optB88-vdW": [4.1, 5.7, 6.9], "RPBE": [4.5, 6.0, 7.1], "range": [0.7, 0.6, 0.5], "range_without_RPBE": [0.3, 0.4, 0.3]}}}, "in_rev-vdW-DF2": {"apart": {"CH2CH2OH*": "C to 1 Rh; O to 1 Rh", "CH2CHOH*": "C to 1 Rh (×2); O to 1 Rh", "H*": "H to 3 Rh"}, "along_the_path": {"before": {"eV_against_the_top_on_the_structures_mesh": -0.52, "parting_C4–H5_Å": 1.11, "bonded": "C to 1 Rh; O to 1 Rh"}, "top": {"eV_against_the_top_on_the_structures_mesh": 0.0, "parting_C4–H5_Å": 1.5, "bonded": "C to 1 Rh (×2); H to 1 Rh; O to 1 Rh"}, "after": {"eV_against_the_top_on_the_structures_mesh": -0.86, "parting_C4–H5_Å": 2.76, "bonded": "C to 1 Rh (×2); H to 3 Rh; O to 1 Rh"}}, "at_the_top": {"bonds_to_the_slab_Å": {"C1–Rh(s)": [2.09], "C4–Rh(s)": [2.27], "H5–Rh(s)": [1.61], "O7–Rh(s)": [2.3]}, "own_bonds_Å": {"C1–H2": 1.1, "C1–H3": 1.1, "C1–C4": 1.49, "C4–H6": 1.11, "C4–O7": 1.43, "O7–H8": 0.98}, "bader_charge_e": -0.06, "bader_charges_e": {"C1": -0.1, "H2": 0.05, "H3": 0.02, "C4": 0.36, "H5": 0.02, "H6": 0.06, "O7": -1.02, "H8": 0.56}, "work_function_eV": {"clean": 5.43, "with_it": 4.63}, "d_band_centre_of_the_bonded_atoms_when_clean_eV": -1.77, "largest_move_of_a_slab_atom_Å": 0.14, "wavenumbers_cm-1": "827i 106 135 154 220 395 436 465 536 546 647 847 979 1019 1064 1145 1186 1304 1364 1988 2899 2915 2983 3462", "structure_Å": "C1 0.00 0.00 2.06; H2 0.06 -0.96 2.61; H3 -0.88 0.57 2.39; C4 1.24 0.80 2.24; H5 1.59 2.12 1.63; H6 1.25 1.40 3.17; O7 2.37 -0.08 2.24; H8 3.20 0.44 2.34; Rh(s) -0.17 -0.66 0.09; Rh(s) 1.21 1.65 0.14; Rh(s) 2.58 -0.70 0.04"}}, "run_times": ["a search for a fragment's poses with the learned potential PET-MAD (72 atoms): 469 s on 16 vCPUs (AMD EPYC).", "a search for a step's saddles with the learned potential PET-MAD (72 atoms): 902 s on 16 vCPUs (AMD EPYC).", "rev-vdW-DF2 search for a saddle and its ends in our DFT code, with the learned potential PET-MAD choosing the steps, 2 runs (72 atoms): 460 to 1,054 s each on 16 vCPUs (AMD EPYC).", "rev-vdW-DF2 relaxation of a slab in our DFT code (64 atoms): 27 s on 16 vCPUs (AMD EPYC).", "rev-vdW-DF2 single point on a slab in our DFT code, with a search for lower electronic states, 3 runs (64 to 72 atoms): 21 to 454 s each on 16 vCPUs (AMD EPYC).", "r²SCAN+rVV10 single point on a slab in our DFT code, with a search for lower electronic states, 2 runs (64 to 72 atoms): 103 to 190 s each on 16 vCPUs (AMD EPYC).", "optB88-vdW single point on a slab in our DFT code, with a search for lower electronic states, 2 runs (64 to 72 atoms): 43 to 97 s each on 16 vCPUs (AMD EPYC).", "RPBE single point on a slab in our DFT code, with a search for lower electronic states, 2 runs (64 to 72 atoms): 26 to 58 s each on 16 vCPUs (AMD EPYC).", "searches for saddles and their ends with a learned potential, and not DFT (72 atoms): 22 s on one shared H100.", "rev-vdW-DF2 force constants of an adsorbate by finite differences in our DFT code, 2 runs (72 atoms): 471 to 485 s each on 16 vCPUs (AMD EPYC)."]}